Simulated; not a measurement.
{"formula": "NiRhAl2", "space_group": "P4/mmm", "property": "Bader charges", "method": {"name": "r²SCAN, with Bader's analysis of the density", "program": "our DFT code", "known_error": "In our tests on over 100 crystals, our DFT code's and VASP's mean charges of an element differed by 0.01 e in the median, and by about 0.3 e at most, in perchlorates, where our DFT code's match a calculation with all the electrons."}, "notes": ["A Bader charge is not an oxidation state: in a salt it's usually smaller, and in an alloy it also counts how the atoms share the space.", "Our own script averages the atoms' charges, and gives any maximum of the density on a bond between two like atoms of a non-metal or metalloid to those atoms.", "Electrons between the atoms, as in an electride, count as an atom's unless the density has a maximum there."], "values": {"mean_charges_e": {"Ni": -1.72, "Rh": -2.21, "Al": 1.97}, "mean_basin_volumes_Å3": {"Ni": 17.4, "Rh": 21.7, "Al": 5.5}}, "structure": {"cell": {"a": 2.939, "c": 5.796}, "sites": [["Ni", "1a", 0, 0, 0], ["Rh", "1b", 0, 0, 0.5], ["Al", "2h", 0.5, 0.5, 0.2391]], "relaxed_in": "r²SCAN", "starting_structure": "a calculated one, made by putting other elements into a structure from the Materials Project or the Crystallography Open Database and relaxing it with the learned potential PET-OMat"}, "ground_state": {"method": "r²SCAN", "program": "our DFT code", "energy_above_hull_meV_per_atom": 24, "magnetic_order": "none"}, "run_times": {"this_property": ["Our DFT code, r²SCAN single point with Bader charges (4 atoms, 4,096 k-points): 17 s on 4 vCPUs (AMD EPYC)."]}}